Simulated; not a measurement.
{"formula": "ZrSiS", "space_group": "P4/nmm", "property": "the elastic constants, and the bulk, shear and Young's moduli", "method": {"name": "small strains, starting from the crystal as relaxed in optB88-vdW", "program": "VASP 6.6.1", "run_in": "optB88-vdW", "as_run": ["VASP strained the relaxed crystal, in optB88-vdW."], "in_general": "The cell is strained slightly along each independent direction, its atoms are relaxed, and the elastic constants are read from the stresses, in the ground state's own method and magnetic order. The moduli are Hill's means for a dense polycrystal at 0 K. They say how a perfect crystal gives at first, and nothing of when it yields or breaks. Our DFT code, VASP or ABINIT gives the forces and stresses, and our own scripts fit the constants to them. Outside our DFT code they also relax the atoms, and they correct VASP's stress for its cutoff."}, "notes": ["VASP strained the relaxed crystal, in optB88-vdW."], "values": {"bulk_modulus_in_GPa": 128, "shear_modulus_in_GPa": 89, "Young's_modulus_in_GPa": 218}, "structure": {"origin_choice": 2, "cell": {"a": 3.569, "c": 8.124}, "sites": [["Zr", "2c", 0.25, 0.25, 0.2696], ["Si", "2a", 0.75, 0.25, 0], ["S", "2c", 0.25, 0.25, 0.6217]], "relaxed_in": "optB88-vdW", "starting_structure": "a measured one from the Crystallography Open Database"}, "notes_on_the_results": {"notes": ["Elastic constants in GPa (atoms relaxed under strains of about 2%, x along a and y in the plane of a and b): C₁₁ = 253, C₁₂ = 69.2, C₁₃ = 77.3, C₃₃ = 207, C₄₄ = 85.0, C₆₆ = 121.", "A polycrystal, by Hill's mean: bulk modulus 128 GPa, shear modulus 89.4 GPa, Young's modulus 218 GPa, Poisson's ratio 0.22."]}, "run_times": {"this_calculation": ["The learned potential PET-OMat, finite-difference Hessian to precondition DFT's relaxation, 4 runs (6 atoms): 9 to 10 s each on 4 vCPUs (AMD EPYC), summing to 39 s.", "VASP, optB88-vdW relaxation in a fixed cell for the elastic constants, 4 runs (6 atoms, 3,249 k-points, 3 steps): 6.6 to 32 min each on 16 vCPUs, summing to 64 min.", "Together these used 17 vCPU-hours."]}}